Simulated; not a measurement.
{"formula": "MnCO3", "space_group": "R-3c", "property": "the bulk modulus, at the volume where the RPA's energy is least", "method": {"name": "the RPA on the bulk modulus, starting from the crystal as relaxed in r²SCAN+U (U = 1.7 eV on Mn)", "program": "VASP 6.6.1; our DFT code", "by_quantity": ["bulk modulus: RPA; Reuss's bound; only a stand-in for this quantity"], "in_general": "Exact exchange plus correlation in the random-phase approximation (RPA), on r²SCAN's orbitals, at five volumes, without vibrations. The ground state's own method gives the curve's shape. Against measurements listed by Goldzak et al. (2022) and Levämäki et al. (2014), it missed on average by 2% for seven simple insulators, 4% for ten nonmagnetic transition metals and 7% for five soft metals. r²SCAN missed by 3, 8 and 6%. VASP gives the exchange and correlation energies, or our DFT code for a soft metal, and in a check the other repeats them. Our own scripts choose the cells, combine and extrapolate the runs, and fit the curve.", "caveats": ["The error is judged from the energies' scatter and their changes with the settings, and from the error of the volume, on which a modulus depends steeply. It leaves out the RPA's own error."]}, "notes": ["VASP calculated the energy by the RPA, with exact exchange, on r²SCAN's orbitals, at 8.47, 9.36, 10.34, 11.43 and 12.63 Å³ per atom. The cell's shape changes as it does under a slight pressure in r²SCAN+U. At each volume, r²SCAN+U relaxed the atoms.", "The error is judged from the energies' scatter and their changes with the settings, and from the error of the volume, on which a modulus depends steeply. It leaves out the RPA's own error. The calculations went as far as 64 k-points."], "values": {"bulk_modulus_by_the_RPA_in_GPa": "110 (Reuss's bound; only a stand-in for this quantity)"}, "structure": {"cell": {"a": 4.788, "c": 15.629}, "sites": [["Mn", "6b", 0, 0, 0], ["C", "6a", 0, 0, 0.25], ["O", "18e", 0.2686, 0, 0.25]], "relaxed_in": "r²SCAN+U (U = 1.7 eV on Mn)", "starting_structure": "a measured one from the Crystallography Open Database"}, "notes_on_the_results": {"notes": ["Bulk modulus by the RPA: 110 ± 15 GPa, at zero pressure and without vibrations. That is at 10.38 Å³ per atom, where its energy is least.", "From the same cells r²SCAN+U gives 105 GPa, at its own 10.34 Å³ per atom. The two methods' own moduli differ by no more than the error, so this doesn't settle which is the larger.", "Both methods' values here are for a cell whose shape is free, which is Reuss's bound. This crystal yields unevenly, so in r²SCAN+U Hill's mean, which a ground state's stiffness gives, is about 5% higher. That difference comes from the definition, and not from the method.", "At those volumes the RPA's energy lies 173, 42, 0, 30 and 117 meV per atom above the lowest of them, and r²SCAN+U's figures are 156, 35, 0, 33 and 118.", "It was run with spin, in the magnetic order that it was relaxed in. r²SCAN's orbitals give it up to 4.3 μB on an atom at the smallest volume, and 4.5 at the largest.", "r²SCAN+U's curve is scaled and tilted to fit the RPA's energies, which scatter about it by 0.9 meV per atom. The symmetry is kept, so nothing here tests whether the crystal is stable."], "on_the_method": {"uncertainty_of_the_calculation": {"bulk modulus": "14 GPa"}}}, "run_times": {"this_calculation": ["Our DFT code, r²SCAN+U relaxation in a fixed cell, 7 runs (10 atoms, 432 k-points, spin-polarised): from 16 s to 45 s (both of those: 3 steps) on 16 vCPUs, summing to 3.6 min."]}}